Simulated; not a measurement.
{"formula": "CrMnFeGe", "space_group": "F-43m", "property": "magnetic moments under pressure", "method": {"name": "r²SCAN, from cells of slightly less and more volume with the shape and atoms relaxed, at 0 K", "program": "dft", "known_error": "In our tests of r²SCAN on three strongly magnetic metals, the net moment's fall with pressure was within 12% of the measured one in two of them, but three times too small in YFe₂, and in 29 crystals whose d ln m/d ln V was 1 or more, another meta-GGA found no magnetic order in half, and typically differed by a factor of two in the rest."}, "notes": ["r²SCAN can give V, Cr or Mn moments that are too large, or that the real metal lacks, and may then make it far too soft. In one test, on ten metals in which a third or more of the atoms were of those elements and had at least 1 μB, three bulk moduli were 24 to 43% below the measured ones, and the rest within 18%.", "The remaining notes are on the crystal's structure and ground state.", "r²SCAN puts the magnetic metals Cr, Fe and Co too low in energy beside many of their compounds, so one that has been made can seem unstable, most of all where that element is among its competing phases.", "r²SCAN can give a metal moments that are too large, or that the real one lacks, and can choose the wrong order."], "values": {"log_moment_slope_with_log_volume": 1.17, "hydrostatic_bulk_modulus_GPa": 135}, "structure": {"cell": {"a": 5.868}, "sites": [["Cr", "4a", 0, 0, 0], ["Mn", "4c", 0.25, 0.25, 0.25], ["Fe", "4b", 0.5, 0.5, 0.5], ["Ge", "4d", 0.75, 0.75, 0.75]], "relaxed_in": "r²SCAN", "starting_structure": "a calculated one from the Open Quantum Materials Database"}, "ground_state": {"method": "r²SCAN", "program": "dft", "energy_above_hull_meV_per_atom": 70, "magnetic_order": "ferrimagnetic"}, "notes_on_the_results": {"notes": ["With 2% less and more volume (steps of 0.02 in ln V), and the shape and atoms relaxed, in the same magnetic order, the pressure changes by +2.83 and −2.57 GPa, which is a bulk modulus of 135 GPa.", "The integral of the spin density's size, which is 1.94 μB per atom, changes by −2.39% when squeezed and by +2.30% when stretched, so d ln m/d ln V is 1.17. The net moment changes by −0.005 and +0.006 μB per formula unit."]}, "run_times": {"this_property": ["r²SCAN relaxation in a fixed cell, 3 runs (4 atoms, 16×16×16 k-mesh, spin-polarised, 1 step): 9 to 13 s each on 16 vCPUs (AMD EPYC), summing to 33 s."]}}